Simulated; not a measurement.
{"formula": "ScHfPtCu", "space_group": "F-43m", "property": "optical response and colour of a metal", "method": {"name": "r²SCAN", "program": "dft", "known_error": "In our tests on 21 metals, its reflectance near 633 nm missed the measured one by 4 percentage points in the median, but by 19 to 28 in copper, TiN and AuAl₂, and in an earlier test by 38 in VN."}, "notes": ["The spectrum is that of independent particles, without local fields or spin–orbit coupling. The free electrons' damping isn't calculated, but taken as 0.1 eV. The transitions between bands are smeared by 0.1 eV, and their lifetimes, which would smooth peaks and dips, are left out.", "A reflectance is a flat surface's at normal incidence, and the colour is that of its mirror reflection in daylight. They and ε are means over polarisations. The film is free-standing and has that mean ε, and the sunlight is AM1.5G. The sphere is far smaller than the wavelength, and a value for a range is a mean over photon energy. The dip is the lowest clear local minimum from 390 to 750 nm, and its place is only rough.", "r²SCAN puts the filled d bands of Cu too high, so any transitions from them begin too low, in a true metal by some tenths of an eV.", "The lowest plasmon is taken as the first energy at which ε₁ rises through zero with an ε₂ under 2, or under 5 if that zero is sharp. The strongest peak of energy loss can lie far higher. Over 8 eV ε₁ often grazes zero, so the plasmon can be many eV wide, and another zero could have counted. Its energy hasn't been tested against measurement."], "structure": {"cell": {"a": 6.534}, "sites": [["Sc", "4a", 0, 0, 0], ["Hf", "4b", 0.5, 0.5, 0.5], ["Pt", "4c", 0.25, 0.25, 0.25], ["Cu", "4d", 0.75, 0.75, 0.75]], "relaxed_in": "r²SCAN", "starting_structure": "a calculated one from the Open Quantum Materials Database"}, "values": {"unscreened_plasma_energy_of_free_electrons_eV": 3.9, "lowest_plasmon_eV": 12.92, "interband_onset_eV": null, "reflectance_percent": {"450 nm": 27, "550 nm": 32, "633 nm": 52, "650 nm": 55}, "permittivity_at_633_nm": {"ε1": -3.9, "ε2": 6.8}, "dip_in_reflectance": {"wavelength_nm": 410, "reflectance_percent": 26}, "interband_ε2": {"0.5 eV": 113, "0.75 eV": 50, "1 eV": 35, "1.25 eV": 16, "1.5 eV": 11, "2 eV": 6.4, "3 eV": 5.6, "5 eV": 11}, "plasmonic_quality_−ε1/ε2_at_633_nm": 0.58, "colour_CIELAB": {"L*": 66, "a*": 13, "b*": 12, "C*": 18}, "sunlight_absorbed_by_an_opaque_piece_percent": 42, "daylight_through_a_10_nm_film_percent": 55, "absorption_of_a_small_sphere_in_water_um2_per_um3": {"400 to 700 nm": 25, "700 to 1350 nm": 6.9}, "mean_interband_ε2_from_800_to_2500_nm": 38}, "ground_state": {"method": "r²SCAN", "program": "dft", "energy_above_hull_meV_per_atom": 69, "magnetic_order": "none"}, "notes_on_the_results": {"notes": ["The mean ε₁ first rises through zero at 2.24 eV, but with an ε₂ of 5.8 that is too damped to count as a plasmon. The lowest zero that is sharp, or has little loss, is the plasmon at 12.92 eV.", "Up to 8 eV, the mean ε₂ of the transitions between bands has a local peak of 15 at 4.5 eV. It is already over 1 at 0.3 eV, the lowest energy that is looked at, so no onset is given. A clear window, in which it stays under 1 just above the plasmon, is looked for only where the plasmon lies under 5 eV.", "Between 0.5 and 5 eV, a small sphere of it in water absorbs with its most prominent peak at 2.09 eV, where its cross-section for each volume is 34 μm² per μm³ and ε is −2.0 + 6.1i. The sphere's plasmon needs ε₁ near −3.5 and a small ε₂."]}, "run_times": {"this_property": ["r²SCAN single point with independent-particle optics (4 atoms, 1,024 k-points, 76 bands, k·p interpolation between the k-points): 33 s on 4 vCPUs (AMD EPYC)."]}}